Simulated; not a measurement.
{"material": "amorphous SiO₂/largely crystalline HfO₂ with an oxide layer of 50% V and 50% Y, at 3.6×10¹⁴ cations/cm²", "family": "thinner and thicker dipole layers between amorphous silica and largely crystalline hafnia", "design": {"dopant": "V", "codopant": "Y", "share": 50, "cations": 4}, "added_cations_1e14_per_cm2": {"V": 1.81, "Y": 1.81}, "method": "Learned potentials made this structure. NEP89 quenched the two films, and PET-MAD relaxed them, and then, with every mass set to 25 u, melted the middle of the stack at 5000 K, held it at 3200 K for 4.5 ps, cooled it to 1400 K in 9 ps and then to 100 K, and relaxed it. r²SCAN at 500 eV (PAW, Γ point, dipole correction) then relaxed it for up to 12 steps, towards 0.12 eV/Å. Atoms tagged 0 stayed where the potentials put them, and those tagged 2 moved as one body. The undoped stacks' and crystalline oxides' values were calculated beforehand in the DFT code, with the same PAW files. A threshold shift is the vacuum step of a blank, which is the same stack with a layer of HfO₂, less this stack's. The blank's layer has as many cations as this one. What HSE06 adds to the blank is taken from a blank with eight. No cell was tested for whether bonds still join the silica to the hafnia.", "check_against_measurements": "At this dose the method failed its check. With La, Al and Y, mean shifts from the blank were 0.165 V off, where predicting no shift gives 0.166, though the three came out in the measured order. From the stack with no layer, which wasn't the check's zero, they were 0.05 V off. The measured values were interpolated or scaled from other doses, and the other elements and quantities are unchecked at this one. No measured shift was compared for V. Measured with Y alone, in other stacks: −0.14 V for 0.1 nm of its oxide, and −0.22 V for 0.7 nm (Zheng et al., IEEE Transactions on Electron Devices, 2022).", "limits": "There is no silicon channel, gate metal or fixed charge, and the layer was put at the interface by hand. The potentials have no explicit long-range electrostatics. PET-MAD's energies favour large dipoles more than r²SCAN's do, so it probably exaggerates differences between layers. The slab's free faces can set its gap. The melt's height is fixed by an assumed volume for each oxide, which the added thickness mostly repeats.", "note": "This is one small glass. Its step scatters from glass to glass by 0.6 to 1.2 V, depending on the layer, so only the mean of many is a prediction. A state's shares are as the DFT code divides it among the atoms, and another division would give other shares.", "zero_of_the_shifts": "The blank only adds HfO₂ to HfO₂, which should shift nothing, yet its vacuum step lies 0.21 ± 0.05 V from that of the stack with no layer, for an unknown cause. So the zero of these shifts is unsure by about that much, and those from the blank were mostly more negative than the measured ones. This layer's mean shift is negative from the blank and positive from the stack with no layer, so the calculation doesn't show which way it moves a threshold.", "threshold_shift_of_all_cells_V": {"mean": -0.202, "standard_error": 0.075, "cells": 128, "mean_from_the_stack_with_no_layer": 0.011}, "r2SCAN": {"vacuum_step_hafnia_less_silica_eV": -0.33, "slab_gap_eV": 2.041, "highest_filled_state_shares": {"Si": 0.0, "O": 0.95, "Hf": 0.05, "Y": 0.0, "V": 0.0}, "lowest_empty_state_shares": {"Si": 0.0, "O": 0.26, "Hf": 0.03, "Y": 0.0, "V": 0.7}, "threshold_shift_V": -1.256, "largest_force_left_eV_per_angstrom": 0.057, "dopants": {"V": {"effective_coordination_number": 3.61, "oxygen_bond_angstrom": 1.717, "share_of_its_oxygens_on_Si": 0.12, "share_of_its_oxygens_on_Hf": 1.0}, "Y": {"effective_coordination_number": 4.68, "oxygen_bond_angstrom": 2.233, "share_of_its_oxygens_on_Si": 0.64, "share_of_its_oxygens_on_Hf": 0.82}}, "Si_O_Si_bridges": 43, "oxygens_on_one_Si": 10, "O_O_bonds": 0}, "structure_from_the_learned_potentials": {"cell_angstrom": [10.5, 10.5, 28.0], "elements": "Si Si Si Si O Si O O O O O O O O Si O Si O O O O Si Si O Si O Si Si O Si O Si O O Si O O Si Si O Si O O O Si O Si O O O O O O O O Si O O O Si O O O O O O Si O O O Si O O O O Hf Hf Hf O O Hf O Hf O Hf O O Hf O O Hf Hf O O Hf Hf O O Hf Hf O O O O Hf O O Hf O Hf O O Hf O O O O O O O Hf O O O O Hf Hf O O O O O Hf Hf O O O O O O O O Hf Hf O Y O O V O O O V O O Y", "tags": "101101010100101010011001100100000010100100011100110111110010110101011110122222222111122111122121111111221112212121212212111211212211122212122222111111111111", "positions_angstrom": [[4.315, 9.317, 14.216], [0.029, 0.477, 6.228], [5.365, 1.288, 10.464], [2.488, 2.142, 9.975], [0.359, 4.674, 5.589], [10.271, 3.3, 10.654], [9.82, 3.483, 7.611], [8.565, 0.203, 12.843], [0.684, 6.24, 7.799], [7.304, 8.738, 11.566], [0.181, 1.954, 5.577], [3.672, 9.9, 7.88], [10.144, 7.169, 10.284], [10.15, 7.222, 5.6], [4.63, 3.89, 9.501], [7.643, 7.976, 5.678], [10.357, 5.965, 9.191], [6.54, 6.491, 7.476], [8.519, 3.264, 5.308], [5.608, 0.255, 9.227], [2.009, 7.74, 11.121], [5.299, 6.483, 8.488], [2.772, 0.63, 7.279], [6.425, 6.206, 13.722], [7.815, 10.258, 11.431], [7.267, 3.893, 7.53], [9.726, 9.904, 8.749], [4.776, 6.379, 13.707], [4.418, 3.445, 7.98], [9.18, 8.419, 6.105], [9.658, 9.838, 5.429], [4.358, 3.107, 6.409], [4.987, 6.878, 5.397], [2.139, 1.494, 8.507], [9.575, 3.688, 13.674], [1.559, 10.446, 6.437], [4.328, 6.97, 12.227], [0.732, 6.16, 6.169], [6.57, 6.749, 5.888], [5.38, 8.041, 8.893], [3.713, 6.039, 6.06], [9.44, 8.628, 7.724], [3.912, 6.239, 7.664], [5.682, 2.859, 10.177], [4.646, 9.448, 9.094], [4.162, 5.046, 14.282], [8.556, 4.02, 8.485], [9.779, 0.637, 7.673], [6.509, 0.822, 11.516], [8.792, 5.17, 13.556], [2.232, 6.563, 5.667], [0.988, 2.22, 10.586], [5.299, 5.373, 9.664], [10.411, 8.937, 12.186], [8.826, 3.157, 9.852], [0.573, 8.423, 10.836], [7.074, 5.351, 5.237], [8.817, 5.601, 8.808], [3.193, 2.239, 15.315], [9.993, 3.36, 6.0], [0.396, 4.718, 10.107], [3.707, 1.294, 10.718], [3.708, 4.437, 5.712], [0.58, 9.491, 9.587], [3.584, 1.677, 6.32], [2.112, 8.033, 17.891], [7.146, 3.866, 5.906], [3.122, 3.664, 10.067], [3.989, 9.172, 10.53], [8.656, 10.313, 9.965], [3.429, 8.235, 11.698], [5.812, 2.971, 5.676], [0.976, 0.744, 14.298], [0.689, 6.693, 22.71], [7.692, 6.692, 22.703], [4.192, 0.074, 21.232], [5.941, 2.738, 22.333], [7.691, 0.076, 21.234], [5.941, 4.209, 20.94], [9.444, 6.737, 20.747], [9.44, 2.738, 22.339], [6.451, 0.592, 16.842], [7.79, 9.654, 17.371], [5.188, 3.127, 17.724], [4.255, 4.033, 16.169], [5.942, 6.736, 20.747], [9.442, 4.209, 20.949], [2.362, 5.81, 18.339], [4.39, 7.708, 14.711], [3.304, 9.262, 12.946], [9.937, 9.634, 14.093], [7.692, 5.323, 21.23], [7.687, 3.886, 22.76], [0.547, 5.417, 19.137], [0.692, 5.325, 21.235], [10.38, 6.049, 14.946], [1.748, 0.803, 17.011], [7.74, 5.578, 19.017], [7.205, 4.746, 15.125], [2.307, 1.894, 18.692], [3.284, 5.948, 16.559], [5.954, 3.203, 15.137], [2.438, 1.489, 20.75], [2.44, 9.462, 20.949], [0.612, 9.423, 17.732], [0.95, 0.21, 19.221], [0.731, 9.048, 15.746], [0.689, 0.076, 21.236], [5.943, 1.486, 20.75], [6.028, 6.349, 18.39], [2.438, 6.74, 20.752], [8.731, 5.535, 16.338], [4.191, 5.324, 21.231], [4.232, 5.703, 19.103], [4.193, 6.69, 22.705], [9.28, 7.679, 14.186], [9.44, 9.46, 20.944], [4.192, 3.883, 22.758], [4.091, 0.845, 18.977], [5.942, 9.458, 20.943], [5.965, 1.588, 18.546], [7.611, 0.159, 19.151], [9.535, 0.441, 17.542], [0.691, 1.443, 22.71], [6.583, 8.092, 17.742], [9.493, 6.234, 18.17], [2.441, 2.738, 22.336], [5.63, 10.122, 14.066], [7.69, 9.134, 22.76], [0.688, 9.136, 22.761], [0.678, 6.29, 16.768], [0.242, 2.631, 18.682], [2.409, 7.649, 15.82], [2.44, 7.988, 22.337], [4.192, 9.133, 22.759], [0.691, 3.886, 22.763], [5.932, 5.417, 16.583], [7.691, 1.443, 22.709], [9.46, 8.249, 18.003], [4.19, 1.441, 22.704], [2.441, 4.21, 20.946], [9.441, 1.489, 20.753], [5.942, 7.986, 22.333], [9.44, 7.987, 22.333], [8.027, 2.613, 18.518], [8.167, 7.088, 12.469], [2.639, 3.728, 17.836], [1.54, 6.892, 14.277], [2.267, 0.85, 15.375], [3.295, 9.794, 15.418], [8.446, 2.926, 14.544], [0.376, 4.146, 14.484], [9.368, 1.68, 18.817], [8.441, 10.0, 15.413], [9.817, 3.168, 12.188], [7.037, 1.125, 14.671]]}, "structure_after_r2SCAN": {"cell_angstrom": [10.5, 10.5, 28.0], "elements": "Si Si Si Si O Si O O O O O O O O Si O Si O O O O Si Si O Si O Si Si O Si O Si O O Si O O Si Si O Si O O O Si O Si O O O O O O O O Si O O O Si O O O O O O Si O O O Si O O O O Hf Hf Hf O O Hf O Hf O Hf O O Hf O O Hf Hf O O Hf Hf O O Hf Hf O O O O Hf O O Hf O Hf O O Hf O O O O O O O Hf O O O O Hf Hf O O O O O Hf Hf O O O O O O O O Hf Hf O Y O O V O O O V O O Y", "tags": "101101010100101010011001100100000010100100011100110111110010110101011110122222222111122111122121111111221112212121212212111211212211122212122222111111111111", "positions_angstrom": [[4.285, 9.558, 14.08], [0.029, 0.477, 6.228], [5.352, 1.33, 10.429], [2.474, 2.161, 9.969], [0.359, 4.674, 5.589], [10.278, 3.323, 10.656], [9.82, 3.483, 7.611], [8.607, 0.404, 12.708], [0.684, 6.24, 7.799], [7.262, 8.869, 11.551], [0.181, 1.954, 5.577], [3.672, 9.9, 7.88], [10.124, 7.18, 10.247], [10.15, 7.222, 5.6], [4.601, 3.913, 9.495], [7.643, 7.976, 5.678], [10.354, 5.965, 9.181], [6.54, 6.491, 7.476], [8.519, 3.264, 5.308], [5.613, 0.282, 9.202], [1.966, 7.785, 11.124], [5.299, 6.483, 8.488], [2.772, 0.63, 7.279], [6.452, 6.403, 13.614], [7.812, 10.367, 11.379], [7.267, 3.893, 7.53], [9.726, 9.904, 8.749], [4.814, 6.615, 13.612], [4.418, 3.445, 7.98], [9.18, 8.419, 6.105], [9.658, 9.838, 5.429], [4.358, 3.107, 6.409], [4.987, 6.878, 5.397], [2.139, 1.494, 8.507], [9.598, 3.86, 13.652], [1.559, 10.446, 6.437], [4.35, 7.143, 12.127], [0.732, 6.16, 6.169], [6.57, 6.749, 5.888], [5.384, 8.044, 8.903], [3.713, 6.039, 6.06], [9.44, 8.628, 7.724], [3.912, 6.239, 7.664], [5.668, 2.899, 10.153], [4.666, 9.467, 9.069], [4.128, 5.308, 14.155], [8.556, 4.02, 8.485], [9.779, 0.637, 7.673], [6.516, 0.921, 11.463], [8.836, 5.341, 13.446], [2.232, 6.563, 5.667], [0.973, 2.222, 10.577], [5.282, 5.385, 9.662], [10.264, 8.926, 12.108], [8.829, 3.171, 9.859], [0.534, 8.437, 10.807], [7.074, 5.351, 5.237], [8.817, 5.601, 8.808], [3.127, 2.476, 15.081], [9.993, 3.36, 6.0], [0.409, 4.728, 10.086], [3.706, 1.335, 10.702], [3.708, 4.437, 5.712], [0.582, 9.506, 9.569], [3.584, 1.677, 6.32], [2.06, 8.383, 17.722], [7.146, 3.866, 5.906], [3.088, 3.692, 10.04], [3.907, 9.252, 10.449], [8.642, 10.344, 9.913], [3.378, 8.35, 11.644], [5.812, 2.971, 5.676], [0.93, 0.971, 14.074], [0.572, 7.043, 22.507], [7.575, 7.043, 22.5], [4.075, 0.424, 21.03], [5.824, 3.089, 22.13], [7.574, 0.426, 21.031], [5.824, 4.559, 20.737], [9.327, 7.088, 20.544], [9.324, 3.088, 22.137], [6.363, 0.87, 16.647], [7.704, 9.932, 17.203], [5.102, 3.418, 17.549], [4.182, 4.321, 16.007], [5.826, 7.087, 20.544], [9.325, 4.56, 20.746], [2.266, 6.104, 18.164], [4.425, 7.962, 14.584], [3.234, 9.422, 12.845], [9.875, 9.818, 14.003], [7.575, 5.674, 21.027], [7.57, 4.236, 22.557], [0.44, 5.732, 18.951], [0.575, 5.676, 21.033], [10.38, 6.262, 14.857], [1.66, 1.107, 16.804], [7.633, 5.923, 18.835], [7.192, 4.968, 15.022], [2.202, 2.209, 18.486], [3.265, 6.274, 16.417], [5.91, 3.459, 14.976], [2.321, 1.84, 20.548], [2.323, 9.812, 20.746], [0.553, 9.735, 17.552], [0.84, 0.547, 19.02], [0.698, 9.35, 15.578], [0.572, 0.426, 21.033], [5.826, 1.836, 20.547], [5.913, 6.655, 18.206], [2.321, 7.09, 20.549], [8.713, 5.779, 16.229], [4.074, 5.675, 21.028], [4.131, 6.006, 18.922], [4.076, 7.041, 22.503], [9.219, 7.87, 14.171], [9.324, 9.811, 20.741], [4.075, 4.234, 22.556], [3.978, 1.147, 18.767], [5.825, 9.808, 20.74], [5.857, 1.866, 18.346], [7.513, 0.47, 18.952], [9.44, 0.764, 17.342], [0.574, 1.794, 22.508], [6.471, 8.392, 17.55], [9.393, 6.564, 18.026], [2.324, 3.088, 22.133], [5.552, 10.421, 13.878], [7.573, 9.485, 22.558], [0.571, 9.486, 22.558], [0.658, 6.632, 16.638], [0.151, 2.951, 18.468], [2.374, 7.946, 15.67], [2.323, 8.339, 22.134], [4.075, 9.483, 22.557], [0.575, 4.236, 22.56], [5.886, 5.674, 16.419], [7.575, 1.793, 22.507], [9.382, 8.574, 17.799], [4.074, 1.792, 22.502], [2.324, 4.561, 20.744], [9.324, 1.839, 20.55], [5.825, 8.337, 22.13], [9.323, 8.337, 22.13], [7.922, 2.92, 18.284], [8.26, 7.256, 12.365], [2.544, 4.044, 17.616], [1.502, 7.148, 14.143], [2.202, 1.096, 15.173], [3.259, 10.053, 15.271], [8.441, 3.141, 14.512], [0.384, 4.34, 14.472], [9.272, 2.002, 18.6], [8.368, 10.234, 15.259], [9.865, 3.272, 12.197], [6.968, 1.4, 14.533]]}, "run_times": ["melt and quench of 2 cells with the learned potential PET-MAD, 64 runs (156 atoms): 1,928 to 7,287 s each on 4 vCPUs (AMD EPYC, Intel Xeon).", "r²SCAN relaxation, 128 runs (156 atoms): 80 to 894 s each on 16 vCPUs (AMD EPYC, Intel Xeon).", "HSE06 single point, 4 runs (156 atoms): 507 to 569 s each on 16 vCPUs (AMD EPYC)."]}